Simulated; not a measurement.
{"formula": "LiSO3Cl", "space_group": "C2/m", "property": "spin–orbit splittings at the band edges", "method": {"name": "r²SCAN with spin–orbit coupling", "program": "dft", "known_error": "In our tests on 11 semiconductors with no atom heavier than tellurium, r²SCAN's split-off energies were typically 5% under the measured ones (in Carrier and Wei, arXiv:cond-mat/0403409), while its gaps are usually too narrow, and its spin splittings have had only one test against measurement (Sakano et al., arXiv:1205.3005)."}, "notes": ["The bands, and so the gap, were made self-consistent with spin–orbit coupling, with no atom moved.", "The crystal has an inversion, which with time reversal keeps every level twofold, so no band's spins are split.", "The remaining notes are on the crystal's structure and ground state.", "The gap in r²SCAN+rVV10 is typically 20 to 30% too narrow, by our tests."], "caution": "The crystal's structure or ground state is in some doubt; see the notes after the results.", "values": {"r²SCAN_gap_without_the_coupling_eV": 5.17, "r²SCAN_gap_with_the_coupling_eV": 5.17, "valence_top_at": "Γ", "conduction_bottom_at": "Γ", "valence_spin_splitting_meV": 0, "valence_spin_splitting_coefficient_α_eV_Å": 0, "conduction_spin_splitting_meV": 0, "conduction_spin_splitting_coefficient_α_eV_Å": 0}, "structure": {"cell": {"a": 8.715, "b": 7.554, "c": 5.845, "beta": 93.71}, "sites": [["Li", "4g", 0, 0.1918, 0], ["S", "4i", 0.2942, 0, 0.2192], ["Cl", "4i", 0.283, 0, 0.567], ["O", "4i", 0.1325, 0, 0.1334], ["O", "8j", 0.1271, 0.3384, 0.8309]], "relaxed_in": "r²SCAN+rVV10", "starting_structure": "a calculated one, made by putting other elements into a structure from the Materials Project or the Crystallography Open Database and relaxing it with the learned potential PET-OMat"}, "ground_state": {"method": "r²SCAN+rVV10", "program": "dft", "energy_above_hull_meV_per_atom": 0, "magnetic_order": "none"}, "notes_on_the_results": {"notes": ["Without the coupling, neither edge is a threefold level that lies clear of the other bands, so no split-off energy is given.", "The remaining notes are on the crystal's structure and ground state.", "The crystal's relaxation moved far from the starting structure."]}, "run_times": {"this_property": ["r²SCAN single point, 2 runs (12 atoms): 8 s (48 k-points) and 16 s (200 k-points) on 4 vCPUs (Intel Xeon).", "r²SCAN single point with band energies (12 atoms, 48 k-points, bands at 89 k-points): 6 s on 16 vCPUs (Intel Xeon).", "r²SCAN single point with band energies (12 atoms, 48 k-points, bands at 5 k-points): 11 s on 4 vCPUs (Intel Xeon).", "r²SCAN+SOC single point with band energies (12 atoms, 48 k-points, with a search for the band edges over many further k-points): 10 s on 16 vCPUs (Intel Xeon).", "Together these used 6.6 vCPU-minutes."]}}